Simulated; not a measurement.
{"formula": "LiTl2InF6", "space_group": "Fm-3m", "property": "electric field gradients and quadrupole couplings", "method": {"name": "r²SCAN", "program": "dft", "known_error": "In our tests on 74 crystals, 83 quadrupole couplings of various elements lay typically 10% from the measured ones, and within 25% four times in five, though small ones can be far off."}, "notes": ["The gradients are for atoms at rest. Vzz is the tensor's principal value of largest size.", "Spin–orbit coupling is left out, which can move the gradients at and beside Tl and In. In our tests it moved some heavy elements' by next to nothing, and Bi's in Bi₂Se₃ by over half.", "The remaining notes are on the crystal's structure and ground state.", "Without spin–orbit coupling, the gap in r²SCAN of a halide of Tl or Pb is typically about 10% too narrow.", "With spin–orbit coupling a gap in r²SCAN is usually too narrow, so it needn't be nearer the real one than the gap without."], "structure": {"cell": {"a": 8.392}, "sites": [["Li", "4a", 0, 0, 0], ["Tl", "8c", 0.25, 0.25, 0.25], ["In", "4b", 0.5, 0.5, 0.5], ["F", "24e", 0.251, 0, 0]], "relaxed_in": "r²SCAN", "starting_structure": "a calculated one from the Materials Project"}, "values": {"sites": {"Li": {"Vzz_1e21_V_per_m2": 0.0}, "Tl": {"Vzz_1e21_V_per_m2": 0.0}, "In": {"Vzz_1e21_V_per_m2": 0.0}, "F": {"Vzz_1e21_V_per_m2": 7.39, "asymmetry": 0.0, "Vzz_axis": "along ⟨100⟩ (along its bonds to In and Li)"}}}, "ground_state": {"method": "r²SCAN", "program": "dft", "energy_above_hull_meV_per_atom": 0, "magnetic_order": "none"}, "notes_on_the_results": {"notes": ["Among the atoms of F, Vzz lies along 3 different directions.", "By Löwdin's projections, F's p orbital along the axis of Vzz holds 1.83 electrons, and the two across it 1.91 each on average. These counts move charge from anions to cations, so they compare only between sites with like neighbours, and to about 0.03 electron. In our tests an imbalance of under 0.2 electron followed the gradient poorly."]}, "run_times": {"this_property": ["r²SCAN single point with electric field gradients (10 atoms, 7×7×7 k-mesh): 11 s on 4 vCPUs (Intel Xeon).", "r²SCAN single point (10 atoms, 7×7×7 k-mesh): 4 s on 4 vCPUs (Intel Xeon).", "Together these used 60 vCPU-seconds."]}}